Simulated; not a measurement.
{"formula": "FeSO4", "space_group": "Cmcm", "property": "magnetic ground state among collinear orders", "method": {"name": "r²SCAN+U (U = 2.5 eV on Fe)", "program": "dft", "known_error": "On oxides and halides with a U in our tests, it told rightly whether a magnet has a net moment or is an antiferromagnet in 158 of 184, missed measured ordered moments by 0.3 μB on average, and gave an order to 10 of 11 that really have none. Its competing phases and elements may have used any of our builds. Put on one zero, their energies agreed within 0.13 meV per atom in nine of ten, but about one magnetic run in fifty ended in another state."}, "notes": ["The moments are spins alone, and a site's is that within a sphere whose radius is about 0.4 of its atom's shortest bond.", "A label such as O1 counts that element's sites, in the structure's order.", "A crystal with this formula and space group has been made, but this one began from another, predicted structure, and needn't have the same arrangement of atoms.", "In our tests on oxides, the gap in r²SCAN with a U missed measured ones by 0.5 eV on average, and was about as often too wide as too narrow."], "caution": "Some of these results are doubtful; see the notes after them.", "structure": {"cell": {"a": 6.551, "b": 6.965, "c": 6.265}, "sites": [["Fe", "4c", 0, 0.1041, 0.25], ["S", "4c", 0, 0.6811, 0.25], ["O", "8f", 0, 0.1847, 0.5639], ["O", "8g", 0.1816, 0.5594, 0.25]], "relaxed_in": "r²SCAN+U (U = 2.5 eV on Fe)", "starting_structure": "a calculated one from the Alexandria database"}, "values": {"magnetic_order": "antiferromagnetic", "kind_of_order_is_decided_in_this_method": true, "net_moment_μB_per_formula_unit": 0.0, "site_moments_μB": {"Fe": [3.46, -3.46], "O1": [0.04, -0.04, 0.0]}, "list_of_orders": [{"order": "the ground state's order (spins opposed in half of the Fe–Fe pairs at 3.45 Å and half at 4.78 Å)", "energy_meV_per_magnetic_atom": -6.0}, {"order": "spins opposed in all of the Fe–Fe pairs at 3.45 Å and half at 4.78 Å", "energy_meV_per_magnetic_atom": -5.7}, {"order": "spins opposed in half of the Fe–Fe pairs at 3.45 Å and all at 4.78 Å", "energy_meV_per_magnetic_atom": -4.2}, {"order": "spins opposed in all of the Fe–Fe pairs at 3.45 Å and all at 4.78 Å", "energy_meV_per_magnetic_atom": -4.0}, {"order": "parallel spins", "energy_meV_per_magnetic_atom": 0}]}, "ground_state": {"method": "r²SCAN+U", "program": "dft", "energy_above_hull_meV_per_atom": 45}, "notes_on_the_results": {"notes": ["By their coarse meshes of k-points, the list's energies can be several meV off.", "The crystal lies 45 meV per atom above another structure of this formula, one from the Materials Project in space group Cmcm too but with its atoms arranged differently.", "Spins are opposed in half of the Fe–Fe pairs at 3.45 Å and in half at 4.78 Å. The spins form (111) layers 1.1 to 2.7 Å apart, two up and two down.", "This is the lowest state found from ten collinear starts. The list's distances and energies, per Fe, are from rougher runs with fewer k-points, on the structure relaxed from parallel spins. With the full k-points, and relaxed only where that promised a gain, this state lies 6.0 meV per Fe below parallel spins. Relaxing this order promised next to no gain, so its structure is the one to which the parallel start relaxed. The list leaves out further states, from −3.8 up.", "The electrons with a U may settle in several states, and this is the lowest that a search found in this cell."]}}